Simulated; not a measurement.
{"formula": "NiSO4·H2O", "space_group": "C2/c", "property": "relaxed structure and ground state", "method": {"name": "vdW-DF3-opt2", "program": "VASP 6.6.1", "in_general": "The crystal is relaxed with density functional theory in VASP, a plane-wave PAW code, using vdW-DF3-opt2, a nonlocal van der Waals functional, with spin. DFT starts from a learned potential's guess (PET-MAD or PET-OMat) where that lies near the starting structure, and from the starting structure too where the guess goes far. A few collinear magnetic orders are tried wherever a moment survives, and the relaxation keeps the starting symmetry unless such an order lowers it. All this is at 0 K, for perfectly ordered crystals, without zero-point energy, spin–orbit coupling or a Hubbard U. VASP gives the energies, forces and stresses, and our own optimiser moves the atoms and the cell, with the stress corrected for the finite cutoff.", "caveats": ["This functional's exchange is a GGA's, which makes a magnetic insulator's gap far too narrow, or closes it. In our test rev-vdW-DF2 gave NiCl₂ 1.0 eV, where HSE06 gave 4.2."]}, "notes": ["This functional's exchange is a GGA's, which makes a magnetic insulator's gap far too narrow, or closes it. In our test rev-vdW-DF2 gave NiCl₂ 1.0 eV, where HSE06 gave 4.2."], "values": {"volume_Å3_per_atom": 9.42, "density_g_per_cm3": 3.39, "formation_energy_eV_per_atom": -1.206, "band_gap_eV": 1.49, "least_direct_gap_eV": 1.5, "magnetic_order": "antiferromagnetic", "net_spin_moment_μB_per_formula_unit": 0.0, "largest_atomic_spin_moment_μB": 1.58}, "structure": {"cell": {"a": 6.751, "b": 7.652, "c": 7.382, "beta": 117.26}, "sites": [["Ni", "4c", 0.25, 0.25, 0], ["H", "8f", 0.0892, 0.0451, 0.703], ["S", "4e", 0, 0.4095, 0.25], ["O", "4e", 0, 0.8781, 0.25], ["O", "8f", 0.0106, 0.2999, 0.0892], ["O", "8f", 0.2043, 0.4759, 0.8403]], "relaxed_in": "vdW-DF3-opt2", "starting_structure": "a measured one from the Crystallography Open Database", "before_relaxation": {"space_group": "C2/c", "cell": {"a": 6.804, "b": 7.618, "c": 7.399, "beta": 117.01}, "sites": [["Ni", "4c", 0.25, 0.25, 0], ["H", "8f", 0.065, 0.055, 0.706], ["S", "4e", 0, 0.4076, 0.25], ["O", "4e", 0, 0.8806, 0.25], ["O", "8f", 0.0178, 0.2977, 0.0953], ["O", "8f", 0.1995, 0.4789, 0.8445]]}}, "measured": ["Measured at 113 K: a = 6.804 Å, b = 7.618 Å, c = 7.399 Å and β = 117.01° (Talla et al., American Mineralogist 105, 1472, 2020; COD 9017870). The relaxed volume is 0.8% smaller. In the measured cell, the relaxed fractional coordinates put every atom but H within 0.06 Å of its measured place, and every H within 0.20 Å. A measured place of H is often rough, above all where it was found with X-rays, which hardly see H and put it too near the atom that it is bonded to."], "notes_on_the_results": {"notes": ["Relaxed NiSO₄·H₂O: space group C2/c, 18 atoms in the primitive cell, 9.42 Å³ per atom, 3.39 g/cm³", "Neighbours: Ni has 6 O (2 at 2.03, 2 at 2.04 and 2 at 2.09 Å) [NiO₆ octahedron, angles 85 to 95°]. H has 1 O at 1.01 Å, and faces 1 O at 1.65 Å (O–H···O 160°). S has 4 O (2 at 1.48 and 2 at 1.51 Å). O1 has 2 H at 1.01 Å (109° apart) and 2 Ni at 2.09 Å (Ni–O–Ni 124°). O2 has 1 S at 1.48 Å and 1 Ni at 2.04 Å (S–O–Ni 134°). O3 has 1 S at 1.51 Å and 1 Ni at 2.03 Å (S–O–Ni 128°). The shortest Ni–Ni distance is 3.69 Å.", "DFT ends in this structure both from the starting structure and from a learned potential's guess.", "Formation energy: −1.206 eV per atom, from ferromagnetic fcc Ni (space group Fm-3m), H₂ molecules, orthorhombic S₈ (space group Fddd) and O₂ molecules.", "Magnetism: antiferromagnetic, with no net moment. Spins are opposed in all of the Ni–Ni pairs at 3.69 Å and in none at 5.10 Å. The spins form alternating (001) layers, 3.3 Å apart. The moments within atomic spheres, whose radii are about 0.4 of each atom's shortest bond and so grow with it, are Ni ±1.58, O3 ±0.04 μB.", "No state is clearly lower than this one, of those found from ten collinear starts. On the structure relaxed from parallel spins, rougher runs with fewer k-points give the states these energies in meV per Ni, by the share of Ni–Ni pairs that are opposed: all at 3.68 Å and half at 5.11 Å, −8.0; all at 3.68 Å and all at 5.11 Å, −6.4; this order (all at 3.68 Å and none at 5.11 Å), −6.3; half at 3.68 Å and half at 5.11 Å, −3.9; parallel, 0. With each relaxed and with the full k-points, this state lies 6.7 meV per Ni below parallel spins. The list leaves out further states, from −2.5 up.", "Band gap (vdW-DF3-opt2): 1.49 eV, indirect, from the zone-boundary point k = (0.5, 0.5, −0.5) to the zone-boundary point k = (1, 0, −0.5). The least direct gap is 1.50 eV, at the zone-boundary point k = (0.5, 0.5, −0.5). Here k is in the reciprocal axes of the conventional cell."]}, "run_times": {"this_calculation": ["VASP, vdW-DF3-opt2 single point, 19 runs: from 34 s (18 atoms, 30 k-points, spin-polarised, light settings) to 11 min (36 atoms, 64 k-points, spin-polarised) on 32 vCPUs, summing to 40 min.", "The learned potential PET-OMat, finite-difference Hessian to precondition DFT's relaxation, 4 runs: from 10 s (18 atoms) to 17 s (36 atoms) on 4 vCPUs (AMD EPYC), summing to 53 s.", "VASP, vdW-DF3-opt2 relaxation, 4 runs (spin-polarised): from 4.0 min (18 atoms, 32 k-points, 4 steps) to 21 min (36 atoms, 64 k-points, 3 steps) on 32 vCPUs, summing to 35 min.", "VASP, vdW-DF3-opt2 single point with band energies (18 atoms, 128 k-points, bands at 201 k-points, spin-polarised): 6.1 min on 32 vCPUs (AMD EPYC).", "Together these used 43 vCPU-hours."]}}